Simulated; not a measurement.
{"formula": "RbK5O2Cl2", "space_group": "Amm2", "property": "relaxed structure and formation energy", "method": {"name": "r²SCAN+rVV10", "program": "dft"}, "notes": ["A learned potential took the relaxation's first steps, and DFT finished it. No distortion of lower symmetry was looked for, except any that an order of spins or orbitals brings, so the crystal may be unstable against one.", "The hull is built from a list of measured and predicted phases of these elements, in the same method. Most of those were relaxed by a learned potential and then loosely by DFT, which in a few left the potential's cell as it was.", "A label such as K1 counts that element's sites, in the structure's order.", "The formation energy is relative to bcc Rb, bcc K, O₂ molecules and Cl₂ molecules.", "Our list of phases has no other structure of this formula, so none was compared.", "The gap in r²SCAN+rVV10 is typically 20 to 30% too narrow, by our tests."], "values": {"formation_energy_eV_per_atom": -1.605, "energy_above_hull_meV_per_atom": 38, "cohesive_energy_eV_per_atom": 2.98, "band_gap_eV": 1.41, "gap_is_direct": true, "least_direct_gap_eV": 1.41, "density_g_per_cm3": 2.38, "volume_Å3_per_atom": 26.8, "magnetic_order": "none", "dimensions_of_bonding": 3, "is_polar": true, "nearest_neighbours_Å": {"K–O": 2.56, "Rb–O": 2.73, "K–Cl": 3.14}, "neighbours": {"Rb": "2 O at 2.73 Å (158° apart), 4 Cl (2 at 3.29 and 2 at 3.77 Å) and 9 K (2 at 3.57, 5 at 3.75 and 2 at 3.78 Å) [RbO₂Cl₄ octahedron, uneven bonds, angles 82 to 105°]", "K1 and K2": "2 O at 2.56 to 2.60 Å (147 to 151° apart) and 2 Cl at 3.14 to 3.25 Å [KO₂Cl₂, with angles of 95 to 151°]", "K3": "2 O at 2.61 Å (178° apart), 4 Cl at 3.44 to 3.75 Å, 6 K (4 at 3.67 and 2 at 3.69 Å) and 2 Rb at 3.75 Å [KO₂Cl₄ octahedron, uneven bonds, angles 84 to 95°]", "O": "5 K (2 at 2.56, 1 at 2.60 and 2 at 2.61 Å) and 1 Rb at 2.73 Å", "Cl1": "6 K (2 at 3.14, 2 at 3.52 and 2 at 3.65 Å) and 2 Rb at 3.29 Å", "Cl2": "8 K (4 at 3.25, 2 at 3.44 and 2 at 3.75 Å) and 2 Rb at 3.77 Å"}, "lowest_mixture_of_other_formulas": [{"formula": "K2O", "space_group": "Fm-3m", "share_of_atoms": 0.6, "formation_energy_eV_per_atom": -1.214, "structure_is_from": "the Materials Project"}, {"formula": "KCl", "space_group": "Fm-3m", "share_of_atoms": 0.2, "formation_energy_eV_per_atom": -2.288, "structure_is_from": "the Materials Project"}, {"formula": "RbCl", "space_group": "Pm-3m", "share_of_atoms": 0.2, "formation_energy_eV_per_atom": -2.282, "structure_is_from": "the Materials Project"}], "energy_above_that_mixture_meV_per_atom": 38}, "structure": {"cell": {"a": 5.219, "b": 10.276, "c": 9.992}, "sites": [["Rb", "2a", 0, 0, 0], ["K", "2a", 0, 0, 0.3758], ["K", "4d", 0, 0.1868, 0.6992], ["K", "4e", 0.5, 0.2435, 0.4479], ["O", "4d", 0, 0.239, 0.4483], ["Cl", "2b", 0.5, 0, 0.2003], ["Cl", "2b", 0.5, 0, 0.7275]], "relaxed_in": "r²SCAN+rVV10", "before_relaxation": {"source": "a calculated one, made by putting other elements into a structure from the Materials Project or the Crystallography Open Database and relaxing it with the learned potential PET-OMat", "space_group": "Amm2", "cell": {"a": 5.307, "b": 10.61, "c": 10.28}, "sites": [["Rb", "2a", 0, 0, 0], ["K", "2a", 0, 0, 0.3852], ["K", "4d", 0, 0.1915, 0.6944], ["K", "4e", 0.5, 0.2409, 0.4373], ["O", "4d", 0, 0.2414, 0.4439], ["Cl", "2b", 0.5, 0, 0.2034], ["Cl", "2b", 0.5, 0, 0.7138]]}}, "notes_on_the_results": {"notes": ["The RbCl in the mixture lies 5 meV per atom below its usual form, which is in space group Fm-3m (COD 9009736).", "No moments survive from a start with parallel spins.", "The band gap is direct, at Γ."], "on_the_method": {"known_error": "On compounds with a large volume per atom in our tests, it missed measured formation enthalpies by 0.06 eV per atom and volumes by 1.7% on average. Its competing phases and elements may have used any of our builds. Put on one zero, their energies agreed within 0.13 meV per atom in nine of ten, but about one magnetic run in fifty ended in another state."}}, "run_times": {"relaxation_and_ground_state": ["The learned potential PET-MAD, first guess at the structure, which DFT may not use (10 atoms): 13 s on 4 vCPUs (AMD EPYC).", "r²SCAN+rVV10 single point, 2 runs (10 atoms): 19 s (144 k-points) and 23 s (48 k-points, spin-polarised) on 4 vCPUs (Intel Xeon).", "r²SCAN+rVV10 relaxation (10 atoms, 48 k-points, 5 steps): 18 s on 4 vCPUs (Intel Xeon).", "r²SCAN+rVV10 single point with band energies (10 atoms, 48 k-points, bands at 67 k-points): 6 s on 16 vCPUs (Intel Xeon).", "r²SCAN+rVV10 single point with band energies (10 atoms, 48 k-points, bands at 4 k-points): 10 s on 4 vCPUs (Intel Xeon).", "Together these used 7.1 vCPU-minutes."]}}